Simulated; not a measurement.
{"formula": "C12H12NaO12Sm", "space_group": "C222_1", "property": "one free layer's structure and bands, and the energy to peel it off the crystal", "method": {"name": "r²SCAN+rVV10, with HSE06 for the gap that is marked so", "program": "our DFT code", "known_error": "In our tests its exfoliation energies lay within the wide scatter of measurements for three crystals and 35% under the one measurement for a fourth, the gaps of 11 monolayers were on average a fifth narrower than tunnelling spectra give on a substrate (which itself narrows them), and the ionisation energies of three dichalcogenides were within 0.15 eV of the usual values on a substrate, so that with the narrow gaps their affinities came out 0.4 to 0.6 eV too large, while wide-gap BN's ionisation energy was 1.5 eV too small. Those tests were all without HSE06."}, "notes": ["The layers touch through hydrogen atoms and may be held by hydrogen bonds, which hold none of the crystals in our tests.", "X lies along the layer's a, and Y along its b.", "The band edges leave out the 4f levels of Sm, which may really lie in the gap and set the ionisation energy or the affinity.", "The layer's values leave out spin–orbit coupling.", "The shortest contact between the crystal's layers is H–O.", "The layer was relaxed with about 14 Å of vacuum between its images, keeping its symmetry, and wasn't tested for distortions or unstable vibrations. Its cell is converged to about 0.3% by its stress, with any steps made between relaxations in fixed cells.", "The space group and the ground state are the bulk crystal's, as are the sizes of the errors in the later notes, though their warnings about the method hold for the layer too.", "The remaining notes are on the crystal's structure and ground state.", "Sm is calculated as trivalent, with its 4f electrons held in the core, so their moment and levels are left out. Its PAW file is pslibrary's, regenerated with an added f projector that was set by agreement with VASP.", "Sm's empty 4f level may really lie below the conduction band, and narrow the gap.", "The gap in r²SCAN+rVV10 is usually too narrow, unless a real 4f level lies inside it."], "caution": "Some of these results are doubtful; see the notes after them.", "structure": {"free_layer": {"layer_group_in_its_standard_setting": "p2_12_12", "cell": {"a": 6.753, "b": 7.765, "gamma": 90.0}, "columns": ["element", "x", "y", "height_Å"], "atoms": [["Na", 0.5, 0.5, -3.221], ["Na", 0.0, 0.0, 3.221], ["Sm", 0.0, 0.5, -1.635], ["Sm", 0.5, 0.0, 1.635], ["H", 0.3098, 0.5608, -8.466], ["H", 0.6902, 0.4392, -8.466], ["H", 0.3122, 0.5625, -5.987], ["H", 0.6878, 0.4375, -5.987], ["H", 0.21, 0.0436, -5.215], ["H", 0.79, 0.9564, -5.215], ["H", 0.165, 0.2381, -5.204], ["H", 0.835, 0.7619, -5.204], ["H", 0.1108, 0.1545, -3.061], ["H", 0.8892, 0.8455, -3.061], ["H", 0.2244, 0.9941, -1.321], ["H", 0.7756, 0.0059, -1.321], ["H", 0.2756, 0.4941, 1.321], ["H", 0.7244, 0.5059, 1.321], ["H", 0.3892, 0.6545, 3.061], ["H", 0.6108, 0.3455, 3.061], ["H", 0.335, 0.7381, 5.204], ["H", 0.665, 0.2619, 5.204], ["H", 0.29, 0.5436, 5.215], ["H", 0.7099, 0.4564, 5.215], ["H", 0.1878, 0.0625, 5.987], ["H", 0.8122, 0.9375, 5.987], ["H", 0.1902, 0.0608, 8.466], ["H", 0.8098, 0.9392, 8.466], ["C", 0.0, 0.5, -10.104], ["C", 0.0, 0.5, -8.616], ["C", 0.1762, 0.5341, -7.902], ["C", 0.8238, 0.4659, -7.902], ["C", 0.1772, 0.5337, -6.533], ["C", 0.8228, 0.4663, -6.533], ["C", 0.0, 0.5, -5.802], ["C", 0.0, 0.5, -4.386], ["C", 0.0867, 0.0657, -1.164], ["C", 0.9133, 0.9343, -1.164], ["C", 0.3985, 0.66, -0.172], ["C", 0.6015, 0.34, -0.172], ["C", 0.1015, 0.16, 0.172], ["C", 0.8985, 0.84, 0.172], ["C", 0.4133, 0.5657, 1.164], ["C", 0.5867, 0.4343, 1.164], ["C", 0.5, 0.0, 4.386], ["C", 0.5, 0.0, 5.802], ["C", 0.3228, 0.0337, 6.533], ["C", 0.6772, 0.9663, 6.533], ["C", 0.3238, 0.0341, 7.902], ["C", 0.6762, 0.9659, 7.902], ["C", 0.5, 0.0, 8.616], ["C", 0.5, 0.0, 10.104], ["O", 0.0687, 0.367, -10.608], ["O", 0.9313, 0.633, -10.608], ["O", 0.2037, 0.1424, -4.635], ["O", 0.7963, 0.8576, -4.635], ["O", 0.1642, 0.5104, -3.693], ["O", 0.8358, 0.4896, -3.693], ["O", 0.0595, 0.1915, -2.177], ["O", 0.9405, 0.8085, -2.177], ["O", 0.3268, 0.5783, -1.149], ["O", 0.6732, 0.4217, -1.149], ["O", 0.4591, 0.8118, -0.237], ["O", 0.5409, 0.1882, -0.237], ["O", 0.0409, 0.3118, 0.237], ["O", 0.9591, 0.6882, 0.237], ["O", 0.1732, 0.0783, 1.149], ["O", 0.8268, 0.9217, 1.149], ["O", 0.4405, 0.6915, 2.177], ["O", 0.5595, 0.3085, 2.177], ["O", 0.3358, 0.0104, 3.693], ["O", 0.6642, 0.9896, 3.693], ["O", 0.2963, 0.6424, 4.635], ["O", 0.7037, 0.3576, 4.635], ["O", 0.4313, 0.867, 10.608], ["O", 0.5687, 0.133, 10.608]], "relaxed_in": "r²SCAN+rVV10"}, "bulk_crystal": {"cell": {"a": 6.821, "b": 30.439, "c": 7.487}, "sites": [["Na", "4b", 0, 0.1398, 0.25], ["Sm", "4b", 0, 0.6946, 0.25], ["H", "8c", 0.1186, 0.1042, 0.5967], ["H", "8c", 0.1085, 0.0996, 0.9113], ["H", "8c", 0.1127, 0.3483, 0.3759], ["H", "8c", 0.2221, 0.2891, 0.2281], ["H", "8c", 0.1866, 0.0322, 0.7664], ["H", "8c", 0.1866, 0.0495, 0.2368], ["C", "4b", 0, 0.4139, 0.25], ["C", "4b", 0, 0.4629, 0.25], ["C", "4b", 0, 0.5541, 0.25], ["C", "4b", 0, 0.6028, 0.25], ["C", "8c", 0.0913, 0.2852, 0.3112], ["C", "8c", 0.1044, 0.2422, 0.4131], ["C", "8c", 0.1773, 0.4687, 0.7425], ["C", "8c", 0.1769, 0.4859, 0.2589], ["O", "8c", 0.009, 0.101, 0.5156], ["O", "8c", 0.0383, 0.2414, 0.5687], ["O", "8c", 0.0795, 0.3198, 0.4375], ["O", "8c", 0.1595, 0.3937, 0.2804], ["O", "8c", 0.1615, 0.3764, 0.7489], ["O", "8c", 0.1774, 0.2093, 0.3343]], "relaxed_in": "r²SCAN+rVV10", "starting_structure": "a measured one from the Crystallography Open Database"}}, "values": {"exfoliation_energy_meV_per_Å2": null, "exfoliation_energy_without_relaxing_the_layer_meV_per_Å2": 240.4, "layer_band_gap_eV": null, "layer_spacing_in_the_crystal_Å": 15.22, "shortest_contact_between_layers_Å": 1.59}, "ground_state": {"method": "r²SCAN+rVV10", "program": "our DFT code", "energy_above_hull_meV_per_atom": 138, "magnetic_order_without_4f_moments": "none"}, "notes_on_the_results": {"notes": ["As the free layer relaxes it breaks or forms bonds (Na–O goes from 2.31 to 3.70 Å), so it's no longer the crystal's layer. So the relaxed layer's figures are unreliable, and none is given as a value. Its structure is given as its runs left it.", "The layer changes its shape when it's freed, with atoms moving by up to 3.0 Å.", "The layer's gap comes out indirect, with its valence top at S and its conduction bottom at a point 0.6 of the way from Γ to X, but by under 0.1 eV, too little for the method to settle.", "In HSE06, by our DFT code, at the same positions and without spin–orbit coupling, the layer's gap is 1.37 eV, direct or nearly so. The crystal's gap in HSE06 is 3.78 eV."]}, "run_times": {"this_property": ["Our DFT code, r²SCAN+rVV10 single point, 7 runs (76 atoms): from 19 s (24 k-points) to 78 s (12 k-points, spin-polarised, cell with vacuum) on 16 vCPUs (AMD EPYC), summing to 4.6 min.", "Our DFT code, r²SCAN+rVV10 relaxation in a fixed cell, 6 runs (76 atoms, 12 k-points, cell with vacuum): from 38 s (9 steps) to 12 min (spin-polarised, 48 steps) on 16 vCPUs (AMD EPYC), summing to 27 min.", "Our DFT code, r²SCAN+rVV10 single point with band energies, 2 runs (76 atoms, 20 k-points, cell with vacuum): 65 s (bands at 23 k-points) and 76 s (bands at 47 k-points) on 16 vCPUs (AMD EPYC).", "Our DFT code, HSE06 single point with band energies (76 atoms, 9 k-points, bands at 2 k-points, cell with vacuum): 34 min on 32 vCPUs (AMD EPYC).", "Our DFT code, HSE06 single point with band energies (76 atoms, 9 k-points, bands at 1 k-point): 6.3 min on 16 vCPUs (AMD EPYC).", "Together these used 29 vCPU-hours."]}}